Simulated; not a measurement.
{"formula": "InIBr4", "space_group": "C2/c", "property": "effective masses", "method": {"name": "r²SCAN+rVV10 without spin–orbit coupling or phonons, as the bare bands' conductivity masses, averaged over each edge's carriers at 300 K", "program": "The DFT code and BoltzTraP2 26.3.1", "known_error": "We have no test on bands as narrow as its holes', whose masses depend strongly on the functional, and whose real carriers often hop as small polarons, while in our tests the electrons' masses of 12 semiconductors were 8% off HSE06's."}, "notes": ["A carrier's mass is the harmonic mean over directions.", "The distance to the next band is the least at one k-point, among the states within 0.1 eV of the edge.", "Spin–orbit coupling on its heavy atoms can change the masses markedly.", "Coordinates of k are in the reciprocal axes of the conventional cell.", "The remaining notes are on the crystal's structure and ground state.", "The gap of a halide in r²SCAN+rVV10 is typically 25 to 35% too narrow, by our tests.", "With spin–orbit coupling a gap in r²SCAN+rVV10 is usually too narrow, so it needn't be nearer the real one than the gap without."], "caution": "Some of these results are doubtful; see the notes after them.", "structure": {"cell": {"a": 8.067, "b": 17.681, "c": 6.705, "beta": 97.66}, "sites": [["In", "4e", 0, 0.0524, 0.25], ["I", "4e", 0, 0.6559, 0.25], ["Br", "8f", 0.1718, 0.165, 0.1002], ["Br", "8f", 0.199, 0.0507, 0.6044]], "relaxed_in": "r²SCAN+rVV10", "starting_structure": "a calculated one from the Alexandria database"}, "values": {"electron_mass_mₑ": 2.4, "electron_masses_by_direction_mₑ": {"at 8° from a": 1.2, "along b": 4.6, "at 8° from the normal to the ab plane": 4.6}, "electron_mass_within_layers_mₑ": 1.9, "electron_density_of_states_mass_mₑ": 3.5, "effective_density_of_conduction_states_at_300_K_per_cm3": 1.7e+20, "conduction_bottom_at": "near k = (0.43, 0, 0.08)", "distance_to_the_next_conduction_band_eV": 0.08, "hole_mass_mₑ": 3.2, "hole_masses_by_direction_mₑ": {"along a": 1.2, "normal to the ab plane": 14, "along b": 16}, "hole_mass_within_layers_mₑ": 2.3, "hole_density_of_states_mass_mₑ": 6.5, "effective_density_of_valence_states_at_300_K_per_cm3": 4.1e+20, "valence_top_at": "near k = (0.06, 1, 0.26)", "distance_to_the_next_valence_band_eV": 0.0}, "ground_state": {"method": "r²SCAN+rVV10", "program": "dft", "energy_above_hull_meV_per_atom": 56, "magnetic_order": "none"}, "notes_on_the_results": {"notes": ["With spin–orbit coupling the valence top is at Γ, so the holes' masses may differ from these."]}, "run_times": {"this_property": ["r²SCAN+rVV10 single point with band energies, 5 runs (12 atoms, 24 k-points): from 9 s (bands at 39 k-points) to 52 s (bands at 320 k-points) on 16 vCPUs (Intel Xeon), summing to 2.8 min.", "r²SCAN+rVV10 single point with band energies (12 atoms, 24 k-points, bands at 2 k-points): 10 s on 4 vCPUs (Intel Xeon).", "BoltzTraP2, band interpolation and Boltzmann transport (12 atoms, 7 bands, 525 irreducible k-points): 5 s on 4 vCPUs (AMD EPYC).", "Together these used 46 vCPU-minutes."]}}